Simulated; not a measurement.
{"material": "amorphous SiO₂/largely crystalline HfO₂ with an oxide layer of 50% Nb and 50% Y", "family": "dipole layers between amorphous silica and largely crystalline hafnia", "design": {"dopant": "Nb", "codopant": "Y", "share": 50}, "added_cations_1e14_per_cm2": {"Nb": 3.63, "Y": 3.63}, "method": "Learned potentials made this structure. NEP89 quenched the two films, and PET-MAD relaxed them, and then, with every mass set to 25 u, melted the middle of the stack at 5000 K, held it at 3200 K for 4.5 ps, cooled it to 1400 K in 9 ps and then to 100 K, and relaxed it. r²SCAN at 500 eV (PAW, Γ point, dipole correction) then relaxed it for up to 12 steps, towards 0.12 eV/Å. Atoms tagged 0 stayed where the potentials put them, and those tagged 2 moved as one body. The undoped stacks' and crystalline oxides' values were calculated beforehand in the DFT code, with the same PAW files. A threshold shift is the vacuum step of a blank, which is the same stack with a layer of HfO₂, less this stack's.", "check_against_measurements": "This method missed its check: for six elements, differences between mean shifts were 0.32 V off, where 0.25 was allowed and predicting no change gives 0.44. That supports a large change's direction, and not its size. The other quantities are unchecked. No measured shift was compared for Nb. Measured with Y alone, in other stacks: −0.14 V for 0.1 nm of its oxide, and −0.22 V for 0.7 nm (Zheng et al., IEEE Transactions on Electron Devices, 2022).", "limits": "There is no silicon channel, gate metal or fixed charge, and the layer was put at the interface by hand. The potentials have no explicit long-range electrostatics. PET-MAD's energies favour large dipoles more than r²SCAN's do, so it probably exaggerates differences between layers. The slab's free faces can set its gap. The melt's height is fixed by an assumed volume for each oxide, which the added thickness mostly repeats.", "note": "This is one small glass. Its step scatters from glass to glass by 0.6 to 1.2 V, depending on the layer, so only the mean of many is a prediction. A state's shares are as the DFT code divides it among the atoms, and another division would give other shares.", "zero_of_the_shifts": "The blank only adds HfO₂ to HfO₂, which should shift nothing, yet its vacuum step lies 0.26 ± 0.05 V from that of the stack with no layer, for an unknown cause. So the zero of these shifts is unsure by about that much, and those from the blank were mostly more negative than the measured ones. This layer's mean shift is negative from the blank and positive from the stack with no layer, so the calculation doesn't show which way it moves a threshold.", "threshold_shift_of_all_cells_V": {"mean": -0.158, "standard_error": 0.061, "cells": 126, "mean_from_the_stack_with_no_layer": 0.104}, "r2SCAN": {"vacuum_step_hafnia_less_silica_eV": -1.758, "slab_gap_eV": 3.566, "highest_filled_state_shares": {"O": 0.94, "Si": 0.0, "Hf": 0.05, "Y": 0.0, "Nb": 0.0}, "lowest_empty_state_shares": {"O": 0.34, "Si": 0.0, "Hf": 0.04, "Y": 0.03, "Nb": 0.59}, "threshold_shift_V": 0.668, "largest_force_left_eV_per_angstrom": 0.09, "dopants": {"Nb": {"effective_coordination_number": 4.77, "oxygen_bond_angstrom": 1.932, "share_of_its_oxygens_on_Si": 0.19, "share_of_its_oxygens_on_Hf": 0.62}, "Y": {"effective_coordination_number": 5.84, "oxygen_bond_angstrom": 2.285, "share_of_its_oxygens_on_Si": 0.23, "share_of_its_oxygens_on_Hf": 0.64}}, "Si_O_Si_bridges": 43, "oxygens_on_one_Si": 10, "O_O_bonds": 0}, "structure_from_the_learned_potentials": {"cell_angstrom": [10.5, 10.5, 30.0], "elements": "O O O Si O O Si Si O O O O O O Si O O Si Si O O O Si O O Si Si Si Si O O O Si Si O O O O O O O O O Si O Si O O O O O O Si Si Si O Si O Si O Si O O Si O Si Si O O O O O O O Hf Hf O O O Hf O O O Hf O Hf Hf O O O O Hf O Hf O O Hf O Hf O Hf O O Hf O Hf O O O O O O Hf O O O O Hf Hf Hf O O O O O Hf O Hf O O O Hf Hf Hf O O Hf O Hf O O O O O O O O Y O O Nb O O O Y O O O Nb Y O Y O O O O Nb Nb", "tags": "010101000100110001111001111100000010100001110011001100111000000011110011212111122111122221111111211112222122122221112211222111121211211221221121111111111111111111111111", "positions_angstrom": [[1.491, 1.993, 9.012], [2.132, 4.097, 10.624], [9.067, 2.102, 5.506], [10.166, 9.158, 13.02], [9.126, 8.83, 7.664], [4.808, 8.232, 10.438], [10.117, 4.784, 8.388], [3.852, 3.66, 6.675], [1.049, 8.034, 7.731], [0.202, 10.369, 13.915], [8.272, 7.332, 5.664], [5.706, 0.946, 8.233], [7.565, 2.335, 9.699], [0.354, 10.106, 9.285], [5.2, 6.271, 7.29], [8.322, 10.027, 5.469], [3.523, 3.583, 8.235], [0.717, 0.989, 10.032], [1.48, 4.592, 12.052], [10.479, 5.278, 14.557], [9.687, 7.848, 13.847], [2.605, 4.09, 5.763], [10.39, 8.672, 8.666], [1.745, 0.79, 11.326], [3.727, 8.461, 12.849], [8.853, 2.981, 10.486], [7.403, 10.132, 11.86], [9.422, 6.53, 14.714], [1.323, 4.971, 6.137], [8.034, 4.657, 5.86], [4.728, 7.453, 6.284], [4.507, 6.543, 8.737], [7.152, 0.854, 8.984], [3.943, 8.838, 6.58], [2.352, 7.479, 10.148], [4.949, 4.838, 6.585], [9.706, 4.328, 9.902], [9.481, 3.463, 7.684], [6.614, 1.457, 5.787], [8.233, 0.871, 7.765], [0.058, 4.29, 5.398], [7.227, 10.311, 10.218], [2.456, 4.883, 13.344], [3.722, 7.798, 9.357], [1.112, 4.947, 7.766], [1.286, 8.006, 6.118], [9.9, 1.717, 10.586], [3.778, 2.18, 10.375], [4.82, 10.1, 6.153], [6.773, 6.34, 7.551], [8.435, 3.452, 11.972], [10.234, 7.635, 9.899], [9.26, 3.594, 6.067], [5.319, 1.043, 6.643], [2.705, 3.026, 9.512], [5.009, 7.284, 15.016], [3.355, 1.218, 11.599], [9.29, 6.03, 7.748], [9.034, 8.709, 6.039], [0.013, 8.662, 5.39], [8.076, 6.075, 6.667], [2.578, 8.879, 5.729], [1.52, 6.485, 5.64], [8.101, 0.973, 6.142], [0.861, 8.61, 12.049], [4.832, 9.023, 11.807], [0.952, 7.417, 10.968], [3.327, 1.796, 13.082], [3.565, 8.89, 8.159], [4.25, 2.17, 6.247], [3.949, 4.755, 15.719], [4.414, 0.03, 11.482], [6.918, 5.394, 23.904], [7.419, 4.002, 20.801], [4.206, 5.631, 24.004], [5.64, 8.728, 19.973], [0.657, 1.307, 17.974], [6.211, 4.089, 17.122], [10.027, 7.968, 18.571], [4.323, 1.728, 24.043], [8.23, 0.279, 24.046], [7.09, 3.402, 14.432], [4.853, 3.326, 20.583], [6.304, 1.651, 14.521], [4.67, 2.136, 15.627], [6.988, 7.321, 23.217], [1.424, 3.587, 22.434], [5.284, 7.344, 24.437], [0.004, 3.511, 24.023], [7.326, 0.87, 15.952], [7.532, 7.875, 19.892], [9.006, 4.958, 20.301], [10.152, 3.413, 19.631], [0.773, 7.647, 16.986], [8.449, 1.315, 21.634], [3.659, 4.525, 18.324], [9.58, 9.101, 23.839], [1.04, 7.325, 20.74], [2.51, 8.591, 20.092], [8.542, 9.505, 17.0], [7.182, 0.365, 17.961], [8.047, 8.079, 24.61], [8.333, 6.204, 22.073], [9.196, 5.13, 23.597], [5.713, 1.977, 22.61], [9.848, 1.323, 19.872], [2.737, 2.137, 22.961], [4.916, 5.418, 22.189], [0.601, 10.058, 20.458], [2.352, 5.043, 23.441], [3.001, 0.02, 24.203], [8.505, 9.034, 22.128], [6.408, 3.899, 22.455], [2.229, 8.352, 18.144], [3.215, 9.21, 21.914], [4.113, 7.233, 20.128], [10.279, 6.79, 24.083], [4.196, 8.958, 23.673], [9.737, 0.64, 16.458], [9.059, 3.776, 13.811], [4.653, 3.678, 24.518], [5.514, 0.038, 24.163], [8.041, 3.318, 23.502], [8.645, 10.209, 19.564], [6.991, 0.88, 12.804], [9.584, 8.655, 20.385], [2.183, 4.364, 20.648], [9.408, 1.823, 23.38], [6.031, 0.174, 20.531], [0.228, 0.373, 23.991], [3.97, 9.86, 19.213], [3.947, 5.027, 20.203], [6.85, 0.138, 22.537], [4.392, 1.421, 19.964], [6.354, 8.958, 12.335], [2.899, 7.371, 23.899], [1.71, 0.241, 22.47], [3.221, 2.028, 18.279], [1.316, 6.848, 22.692], [5.821, 8.792, 22.27], [0.372, 1.884, 21.838], [10.493, 5.094, 21.98], [0.858, 8.817, 22.806], [2.726, 1.023, 20.825], [6.877, 6.772, 16.829], [1.746, 3.177, 15.765], [1.323, 5.526, 17.047], [6.153, 5.406, 15.353], [0.696, 9.664, 16.446], [9.756, 2.198, 14.975], [3.554, 8.244, 14.716], [6.306, 9.007, 18.115], [0.472, 3.45, 12.673], [0.753, 5.997, 11.693], [1.468, 3.523, 18.245], [5.667, 1.689, 18.215], [2.053, 7.205, 15.263], [8.104, 5.703, 14.255], [2.131, 4.938, 15.307], [1.272, 1.753, 13.809], [9.421, 7.046, 16.253], [2.539, 0.011, 17.443], [8.755, 1.61, 18.04], [3.602, 9.831, 15.627], [8.913, 9.633, 12.101], [8.602, 5.921, 18.717], [8.014, 7.673, 17.848], [4.697, 3.152, 17.204]]}, "structure_after_r2SCAN": {"cell_angstrom": [10.5, 10.5, 30.0], "elements": "O O O Si O O Si Si O O O O O O Si O O Si Si O O O Si O O Si Si Si Si O O O Si Si O O O O O O O O O Si O Si O O O O O O Si Si Si O Si O Si O Si O O Si O Si Si O O O O O O O Hf Hf O O O Hf O O O Hf O Hf Hf O O O O Hf O Hf O O Hf O Hf O Hf O O Hf O Hf O O O O O O Hf O O O O Hf Hf Hf O O O O O Hf O Hf O O O Hf Hf Hf O O Hf O Hf O O O O O O O O Y O O Nb O O O Y O O O Nb Y O Y O O O O Nb Nb", "tags": "010101000100110001111001111100000010100001110011001100111000000011110011212111122111122221111111211112222122122221112211222111121211211221221121111111111111111111111111", "positions_angstrom": [[1.491, 1.993, 9.012], [2.151, 4.143, 10.549], [9.067, 2.102, 5.506], [10.196, 9.13, 12.992], [9.126, 8.83, 7.664], [4.902, 8.247, 10.372], [10.117, 4.784, 8.388], [3.852, 3.66, 6.675], [1.049, 8.034, 7.731], [0.121, 10.34, 13.96], [8.272, 7.332, 5.664], [5.706, 0.946, 8.233], [7.561, 2.326, 9.704], [0.367, 10.103, 9.27], [5.2, 6.271, 7.29], [8.322, 10.027, 5.469], [3.523, 3.583, 8.235], [0.724, 0.981, 10.019], [1.539, 4.601, 11.995], [10.647, 5.222, 14.462], [9.748, 7.787, 13.759], [2.605, 4.09, 5.763], [10.39, 8.672, 8.666], [1.768, 0.78, 11.304], [3.801, 8.439, 12.764], [8.865, 2.968, 10.471], [7.479, 10.102, 11.793], [9.576, 6.452, 14.614], [1.323, 4.971, 6.137], [8.034, 4.657, 5.86], [4.728, 7.453, 6.284], [4.507, 6.543, 8.737], [7.152, 0.854, 8.984], [3.943, 8.838, 6.58], [2.402, 7.51, 10.166], [4.949, 4.838, 6.585], [9.716, 4.318, 9.898], [9.481, 3.463, 7.684], [6.614, 1.457, 5.787], [8.233, 0.871, 7.765], [0.058, 4.29, 5.398], [7.274, 10.265, 10.163], [2.589, 4.832, 13.227], [3.758, 7.811, 9.354], [1.112, 4.947, 7.766], [1.286, 8.006, 6.118], [9.9, 1.692, 10.572], [3.784, 2.195, 10.363], [4.82, 10.1, 6.153], [6.773, 6.34, 7.551], [8.466, 3.439, 11.952], [10.268, 7.645, 9.912], [9.26, 3.594, 6.067], [5.319, 1.043, 6.643], [2.705, 3.025, 9.495], [5.246, 7.17, 14.824], [3.394, 1.197, 11.56], [9.29, 6.03, 7.748], [9.034, 8.709, 6.039], [0.013, 8.662, 5.39], [8.076, 6.075, 6.667], [2.578, 8.879, 5.729], [1.52, 6.485, 5.64], [8.101, 0.973, 6.142], [0.935, 8.648, 12.046], [4.902, 9.03, 11.742], [0.999, 7.441, 10.97], [3.375, 1.738, 13.05], [3.565, 8.89, 8.159], [4.25, 2.17, 6.247], [4.132, 4.625, 15.584], [4.463, 0.026, 11.4], [7.192, 5.241, 23.738], [7.679, 3.855, 20.634], [4.48, 5.478, 23.838], [5.895, 8.588, 19.827], [0.908, 1.164, 17.848], [6.396, 3.98, 17.055], [10.265, 7.831, 18.433], [4.597, 1.575, 23.878], [8.504, 0.126, 23.88], [7.261, 3.313, 14.418], [5.116, 3.198, 20.398], [6.496, 1.561, 14.466], [4.841, 2.011, 15.511], [7.262, 7.168, 23.052], [1.698, 3.434, 22.269], [5.558, 7.191, 24.271], [0.278, 3.358, 23.858], [7.57, 0.722, 15.818], [7.777, 7.745, 19.766], [9.26, 4.82, 20.148], [10.41, 3.276, 19.48], [1.004, 7.541, 16.851], [8.708, 1.165, 21.49], [3.848, 4.417, 18.171], [9.854, 8.948, 23.674], [1.325, 7.162, 20.573], [2.774, 8.447, 19.929], [8.805, 9.388, 16.873], [7.442, 0.248, 17.848], [8.32, 7.926, 24.445], [8.607, 6.051, 21.907], [9.47, 4.978, 23.432], [5.987, 1.824, 22.445], [10.151, 1.178, 19.677], [3.011, 1.984, 22.796], [5.19, 5.265, 22.024], [0.904, 9.893, 20.289], [2.626, 4.89, 23.275], [3.275, -0.133, 24.038], [8.779, 8.881, 21.963], [6.682, 3.746, 22.29], [2.475, 8.23, 17.989], [3.498, 9.06, 21.749], [4.383, 7.088, 19.964], [10.553, 6.638, 23.918], [4.47, 8.804, 23.508], [9.951, 0.485, 16.265], [9.191, 3.732, 13.752], [4.927, 3.525, 24.353], [5.788, -0.115, 23.998], [8.315, 3.165, 23.336], [8.932, 10.079, 19.423], [7.113, 0.879, 12.698], [9.859, 8.526, 20.232], [2.452, 4.23, 20.5], [9.681, 1.67, 23.215], [6.314, 0.033, 20.355], [0.502, 0.22, 23.825], [4.232, 9.725, 19.056], [4.204, 4.899, 20.039], [7.124, -0.015, 22.372], [4.669, 1.284, 19.811], [6.41, 8.967, 12.305], [3.173, 7.218, 23.734], [1.984, 0.088, 22.304], [3.461, 1.919, 18.164], [1.59, 6.695, 22.526], [6.095, 8.639, 22.105], [0.643, 1.732, 21.664], [10.759, 4.937, 21.816], [1.132, 8.664, 22.641], [3.007, 0.872, 20.675], [7.081, 6.638, 16.729], [1.917, 3.07, 15.613], [1.532, 5.414, 16.922], [6.33, 5.289, 15.256], [0.964, 9.54, 16.292], [9.904, 2.177, 14.886], [3.772, 8.128, 14.617], [6.583, 8.88, 17.978], [0.552, 3.424, 12.579], [0.81, 6.019, 11.695], [1.687, 3.415, 18.104], [5.895, 1.541, 18.053], [2.272, 7.083, 15.138], [8.258, 5.634, 14.16], [2.319, 4.836, 15.187], [1.324, 1.699, 13.697], [9.627, 6.949, 16.152], [2.787, -0.102, 17.314], [9.006, 1.486, 17.882], [3.879, 9.703, 15.531], [8.979, 9.582, 12.024], [8.833, 5.792, 18.578], [8.238, 7.54, 17.721], [4.891, 3.034, 17.087]]}, "run_times": ["melt and quench of 2 cells with the learned potential PET-MAD, 64 runs (168 atoms): 2,430 to 6,181 s each on 4 vCPUs (AMD EPYC, Intel Xeon).", "r²SCAN relaxation, 128 runs (168 atoms): 105 to 1,023 s each on 16 vCPUs (AMD EPYC, Intel Xeon).", "HSE06 single point, 4 runs (168 atoms): 433 to 1,474 s each on 16 vCPUs (AMD EPYC, Intel Xeon)."]}